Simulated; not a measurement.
{"formula": "Na2MgZrSe4", "space_group": "P2/m", "property": "spin–orbit splittings at the band edges", "method": {"name": "r²SCAN with spin–orbit coupling", "program": "dft", "known_error": "In our tests on 11 semiconductors with no atom heavier than tellurium, r²SCAN's split-off energies were typically 5% under the measured ones (in Carrier and Wei, arXiv:cond-mat/0403409), while its gaps are usually too narrow, and its spin splittings have had only one test against measurement (Sakano et al., arXiv:1205.3005)."}, "notes": ["The bands, and so the gap, were made self-consistent with spin–orbit coupling, with no atom moved.", "The crystal has an inversion, which with time reversal keeps every level twofold, so no band's spins are split."], "caution": "Some of these results are doubtful; see the notes after them.", "structure": {"cell": {"a": 6.821, "b": 3.937, "c": 7.232, "beta": 108.24}, "sites": [["Na", "1a", 0, 0, 0], ["Na", "1e", 0.5, 0.5, 0], ["Mg", "1f", 0, 0.5, 0.5], ["Zr", "1g", 0.5, 0, 0.5], ["Se", "2m", 0.2441, 0, 0.7169], ["Se", "2n", 0.2649, 0.5, 0.2772]], "relaxed_in": "r²SCAN", "starting_structure": "a calculated one from the Alexandria database"}, "values": {"r²SCAN_gap_without_the_coupling_eV": 1.04, "r²SCAN_gap_with_the_coupling_eV": 0.9, "valence_top_at": "Γ", "conduction_bottom_at": "Γ", "valence_spin_splitting_meV": 0, "valence_spin_splitting_coefficient_α_eV_Å": 0, "conduction_spin_splitting_meV": 0, "conduction_spin_splitting_coefficient_α_eV_Å": 0}, "ground_state": {"method": "r²SCAN", "program": "dft", "energy_above_hull_meV_per_atom": 10, "magnetic_order": "none"}, "notes_on_the_results": {"notes": ["Without the coupling, the valence edge at Γ has three levels within 341 meV. With it, the second pair of levels there lies 166 meV lower than the first, and the third 594 meV lower. The closest fit to one threefold level has a split-off energy of 411 meV. That doesn't count as a value, since levels so far apart may be unrelated, and fit by chance.", "Without the coupling, the conduction edge isn't a threefold level that lies clear of the other bands, so it gets no split-off energy.", "The remaining notes are on the crystal's structure and ground state.", "At its size, the gap in r²SCAN is typically 20 to 40% too narrow, by our tests, and can be under half the real one."]}, "run_times": {"this_property": ["r²SCAN+SOC single point with band energies (8 atoms, 54 k-points, with a search for the band edges over many further k-points): 17 s on 16 vCPUs (Intel Xeon)."]}}